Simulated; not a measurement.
{"step": "Ru(EtCp)2* → Ru(EtCp)* + (EtCp)*", "covered_by": "O*, 8 in the cell, or 5.0 a nm²", "abbreviations": {"EtCp": "ethylcyclopentadienyl, C7H9"}, "face": "Ru(0001)", "about": "Part of a network of reactions for the thermal atomic layer deposition of Ru on itself. The slab was cut from the crystal at rev-vdW-DF2's lattice (a = 2.711, c = 4.276 Å), and is 6.4 Å thick, with its lowest 50% of atoms held. In rev-vdW-DF2's tests of this slab with Cl, CO and an adatom, a finer k-mesh than the energies' moved an energy of adsorption by up to 0.01 eV (0.5%), a wider cell (where the site was the same) by 0.01 eV (0.6%), and more held layers by 0.07 eV (3.3%), where the percentages are of those energies' mean size.", "method": "Plane-wave PAW DFT in our DFT code. rev-vdW-DF2 made the structures and vibrations, from starts that learned potentials proposed, and r²SCAN+rVV10, optB88-vdW and RPBE are single points on those structures. optB88-vdW is close kin to rev-vdW-DF2, so their agreement shows little. RPBE has no dispersion, so it binds large fragments too weakly, to the slab and to each other. A star marks what is adsorbed. Energies are electronic, with no zero-point energy unless they say so. PET-MAD ran with D3 dispersion. The slab is Ru100, with its lowest 50 atoms held, in a cell of 1.59 nm² by 27.5 Å, with a dipole correction. Its k-mesh is 2×2 shifted for structures and 3×3 shifted for energies, which are extrapolated from a Gaussian smearing of 0.2 eV. Each energy had a search for lower electronic states. rev-vdW-DF2's also tested for a magnet, and the other methods have spin only where it found one. In a bond or a structure the slab's atoms are marked (s) and the layer's (l), and z is from the slab's highest atom under the layer alone. Atoms count as bonded within 1.22 times the sum of their covalent radii plus 0.1 Å, and hollows of different stacking aren't told apart. Wavenumbers are with the slab held still, so by the reduced mass the stretch of a bond to one of its atoms is too low, by up to about half where that atom is much the lighter. The layer is held still too, so the stretch of a heavy atom's bond to one of its light atoms can be several times too low. The layer's copies are spectators, and whatever the equation names is added to them. Every structure has that same count, which stay whole on the slab but are arranged anew, and its energy is taken against the layer alone, as its own search arranged it, which needn't be the lowest way. What is added can squeeze the spectators into the rest of a small cell, which can cost more than on a wide face at this coverage. Only a metal atom that is added, bare or in a complex, may bond to spectators, and not if one of its ligands is their like. Any other bond to one counts as another species, and so as another step. Whether such a layer would form, or last at a process's temperature, isn't tested here. Each reactant and product is at its lowest found, in a cell of its own with the whole layer. But Ru(EtCp)2* was sought by landing the free molecule, so a lower form may lie behind a barrier. A path may pass through such a form, and the values still count from the given one.", "the_layer_alone_in_rev-vdW-DF2": {"copies_by_their_bonds": {"O to 3 Ru": 8}}, "search": "The learned potential PET-MAD began 64 scans, tried tops in 128 further arrangements of the spectators, and refined the lowest. DFT tried 2 of its lowest paths, and a lower one may exist. Moves between sites, of the spectators too, are taken to be faster than the step.", "known_errors": ["Against 15 barriers of small molecules on Ru, Rh, Ir and NiAl, derived from measurements (three are those of functionals that match molecular beams, one of them RPBE), the mean absolute error was 0.41 eV (46% of the mean size) in rev-vdW-DF2, 0.50 (55%) in r²SCAN+rVV10, 0.35 (39%) in optB88-vdW and 0.16 (18%) in RPBE. On average rev-vdW-DF2 put the 7 from the gas 0.56 eV (77%) too low, the 5 splittings on the surface 0.29 eV (31%) too low and the 3 recombinations 0.28 eV (22%) too high. In rev-vdW-DF2, 29 differences between them of over 0.2 eV (0.87 on average) were 58% off, and 86% had the right sign. So rev-vdW-DF2 missed our pass mark (0.2 eV and 25%, with differences under 50% off and 85% right in sign). RPBE met it. Trends between faces are barely tested. No measured case had a halogen, a precursor or a large ligand, or was on Mo or a silicide.", "In all 26 whole reactions that were checked against tabulated enthalpies (of metal halides, carbonyls and RuO₄), all four methods put the way from the gaseous precursor to the film too far uphill, by a mean 1.6 to 1.9 eV a molecule (47% to 57% of the mean size). Their spread doesn't show this error, and how it's shared among the steps is unknown.", "That check is of clean faces. Among spectators only two values were checked, water's binding among O on Ru and CO's barrier to burning among O on Rh (with 0.44 of a layer, against the measured 0.5), and the mean absolute error was 0.18 eV (20% of the mean size) in rev-vdW-DF2, 0.33 (37%) in r²SCAN+rVV10, 0.18 (21%) in optB88-vdW and 0.27 (30%) in RPBE. These are too few for a pass.", "A lower arrangement may exist. A fragment that is no step's reactant has seldom had such a start.", "Of 161 random states and tops on covered faces, a search twice as long from another seed found one lower by over 0.1 eV for 29 (18%), by 1.12 eV at most, and only a higher one for 25. It found one for 1 of the 2 that had none.", "In 14 random cases with no spin in the narrower cells, VASP's r²SCAN+rVV10 gave the saddles' heights over their two ends within 0.008 eV of this program's on average (1.0% of their mean size), and 0.04 eV at worst."], "outcome": "On the lowest proposed path DFT couldn't converge this step's saddle, so the barrier is only an estimate, which may be too high or too low. The top is no stationary point: DFT relaxed it with its reacting coordinates held where PET-MAD's path was highest, and with springs on any other bond within the adsorbate that was about to part. Its distances from the slab were held too, as a first relaxation slid away from that point or was otherwise unsound. ", "top_above_the_reactants_eV": {"clean": {"rev-vdW-DF2": 1.25, "r²SCAN+rVV10": 1.25, "optB88-vdW": 1.31, "RPBE": 1.61}}, "top_above_the_free_molecule_eV": {"clean": {"rev-vdW-DF2": -0.2, "r²SCAN+rVV10": -0.58, "optB88-vdW": -0.15, "RPBE": 2.18}}, "in_rev-vdW-DF2": {"apart": {"Ru(EtCp)2*": "C to 1 Ru (×3); H to 1 Ru"}, "at_the_top": {"bonds_to_the_slab_Å": {"C26–Ru(s)": [2.47], "C28–Ru(s)": [2.15], "C30–Ru(s)": [2.35], "C32–Ru(s)": [2.2]}, "own_bonds_Å": {"C2–C6": 1.53, "Ru1–C9": 2.15, "C6–C9": 1.5, "Ru1–C10": 2.16, "C9–C10": 1.44, "Ru1–C12": 2.18, "C10–C12": 1.44, "Ru1–C14": 2.17, "C12–C14": 1.43, "Ru1–C16": 2.12, "C9–C16": 1.45, "C14–C16": 1.44, "C18–C22": 1.52, "C22–C25": 1.5, "C25–C26": 1.42, "Ru1–C28": 2.11, "C26–C28": 1.49, "Ru1–H29": 1.95, "C28–H29": 1.16, "Ru1–C30": 2.34, "C28–C30": 1.5, "C25–C32": 1.45, "C30–C32": 1.47}, "bader_charge_e": 0.14, "bader_charges_e": {"Ru1": 0.57, "C2": 0.03, "C6": 0.06, "C9": -0.06, "C10": -0.1, "C12": -0.09, "C14": -0.08, "C16": -0.09, "C18": 0.02, "C22": 0.05, "C25": -0.04, "C26": -0.13, "C28": -0.3, "C30": -0.27, "C32": -0.13}, "work_function_eV": {"the_layer_alone": 5.69, "with_it": 3.98}, "wavenumbers_cm-1": "81i 27 43 49 62 67 79 93 100 121 136 143 159 174 216 225 255 260 310 360 374 391 413 434 457 531 557 563 583 600 616 674 711 717 733 760 772 786 802 815 823 854 863 873 878 885 940 958 966 986 1000 1026 1035 1041 1045 1047 1053 1131 1153 1181 1195 1208 1209 1236 1244 1272 1295 1328 1343 1360 1367 1371 1378 1380 1411 1418 1435 1441 1446 1450 1453 2439 2654 2788 2907 2909 2942 2945 2955 3005 3008 3015 3027 3060 3120 3127 3132 3141 3149", "to_the_nearest_spectators_Å": ["H20–O(l) 2.31", "H17–O(l) 2.42", "H33–O(l) 2.67"]}}, "notes": ["On the clean face, the saddle's mode hardly changes the reacting Ru–C distance, so it's mainly another motion, such as a turn, a slide or an approach to the slab.", "In RPBE the reactant lies above the free molecule at this structure, so barriers and rates from that state mean little there."], "doubts": ["The barrier to getting through the layer from the gas has no estimate here, and may be what limits this step."], "run_times": ["a search for a fragment's layers with the learned potential PET-MAD (137 atoms): 3,325 s on 16 vCPUs (AMD EPYC).", "anneals by molecular dynamics, and relaxations with a learned potential, and not DFT (108 atoms): 91 s on one shared H100.", "relaxations with a learned potential, and not DFT (108 atoms): 1 s on one shared H100.", "rev-vdW-DF2 relaxation of a slab in our DFT code, 4 runs (108 atoms): 76 to 169 s each on 16 vCPUs (AMD EPYC).", "rev-vdW-DF2 single point on a slab in our DFT code, with a search for lower electronic states, 4 runs (108 to 141 atoms): 48 to 1,890 s each on 16 vCPUs (AMD EPYC, Intel Xeon).", "a search for a fragment's poses with the learned potential PET-MAD (133 atoms): 593 s on 16 vCPUs (AMD EPYC).", "a search for a step's saddles with the learned potential PET-MAD, 2 runs (133 to 141 atoms): 5,500 to 5,509 s each on 16 vCPUs (AMD EPYC).", "a search for a fragment's poses among spectators with the learned potential PET-MAD (141 atoms): 482 s on 16 vCPUs (AMD EPYC).", "rev-vdW-DF2 search for a saddle and its ends in our DFT code, with the learned potential PET-MAD choosing the steps (141 atoms): 16,189 s on 16 vCPUs (AMD EPYC).", "r²SCAN+rVV10 single point on a slab in our DFT code, with a search for lower electronic states, 2 runs (108 to 141 atoms): 284 to 732 s each on 16 vCPUs (AMD EPYC, Intel Xeon).", "optB88-vdW single point on a slab in our DFT code, with a search for lower electronic states, 2 runs (108 to 141 atoms): 93 to 193 s each on 16 vCPUs (AMD EPYC).", "RPBE single point on a slab in our DFT code, with a search for lower electronic states, 2 runs (108 to 141 atoms): 75 to 166 s each on 16 vCPUs (AMD EPYC).", "rev-vdW-DF2 relaxation of a held top in our DFT code, with the learned potential PET-MAD choosing the steps (141 atoms): 196 s on 16 vCPUs (AMD EPYC).", "rev-vdW-DF2 force constants of an adsorbate by finite differences in our DFT code, 6 runs (141 atoms): 1,289 to 2,217 s each on 16 vCPUs (AMD EPYC, Intel Xeon)."]}